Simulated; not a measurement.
{"material": "ZnO with Si on 2.08% of the cation sites and compensating vacancies on 2.08% of the cation sites, stress-free", "wanted": "its permittivity, stiffness and piezoelectric constants", "series": ["ZnO with 1 X on cation sites and 1 cation vacancy, in a cell of 48 formula units, stress-free: the element X changes", "ZnO with n Si on cation sites and n cation vacancies, in a cell of 48 formula units, stress-free: the number n changes"], "method": "Plane-wave PAW DFT in our DFT code, at 0 K, in a neutral periodic cell of 48 formula units, Zn46SiO48, with a smooth cutoff centred at 570 eV (510 in HSE06). Structures were searched with the learned potential PET-MAD, and relaxed on the forces of r²SCAN+rVV10. The cations are in one fixed quasi-random arrangement. Vacancies and guest anions are on the lowest sites that a search of the stress-free phase found. The cell's a and c are relaxed, and it keeps its hexagonal shape. Values in r²SCAN, PBEsol, LDA and HSE06 are each relaxed again in that functional, on its own lattice. Gaps are between the last filled and the first empty level on four k-points that include Γ, after a search for lower electronic states. Optical permittivities and Born charges are by perturbation theory, on k-points that our DFT code refines. The ions' harmonic response, the stiffness and the Berry phases are by finite differences on a shifted 2×2×2 k-mesh, and in HSE06 on those four points.", "definitions": "Permittivities are relative and at fixed strain, stiffnesses are at fixed field, and piezoelectric constants are the proper ones. All are those of one domain, with no part from moving walls, hopping defects or a change of phase. Axis 3 is c, from a cation to the anion that it bonds along c, and the tensors are averaged about it. d33f = e33/C33 and e31f = e31 − e33·C13/C33 are a clamped film's, kt² = e33²/(e33² + ε₀·ε33·C33), and the sound speed is the longitudinal one at open circuit. The effective polar frequency is that at which one vibration with all the Born charges' strength would give the ions' part of the permittivity. The shifts are means along axis 3, for a field or a strain along it, and linearity is tested only there. Coordinations are Hoppe's effective ones.", "known_errors": ["Mean errors of r²SCAN+rVV10 against measurements at room temperature, with marks that were set beforehand: undoped wurtzites' stiffness, 5% on 15 values (mark 10%); undoped wurtzites' piezoelectric constants, 17% on 6 values (mark 20%); undoped wurtzites' static permittivity, 8% on 5 values (mark 15%); d33 in wurtzite alloys other than AlScN, 57% on 4 values (mark 30%), which misses; their gain in d33, 37% on 6 changes with doping (mark 50%); wurtzites' optical permittivity, 12% on 11 values (mark 10%) and 37% on 5 changes with doping (mark 50%), which misses.", "For ZnO and its alloys alone, the sizes were off by these amounts: static permittivity +12 to +18% (2 values); constants e +9 to +43% (3 values); constants d +71 to +122% (2 values); stiffness −19 to +14% (5 values); optical permittivity +13 to +20% (7 values).", "Most alloys' measured values are films' or resonators', and laboratories differ by up to about half, so that error may not all be the method's. Strained films, GaN's piezoelectric constants and hosts other than AlN, GaN and ZnO weren't checked against measurements.", "Against denser k-meshes, in three alloys, the semilocal permittivities, stiffnesses and e33 moved by 0.2% at most, and the shears' e by under 2%.", "In 8 polar cells VASP, along our DFT code's patterns of shifts, differed on average by 12.6% in the ions' part of ε33, 1.2% in e33 and 0.3% in C33.", "In 12 nitride alloys, the standard deviation between two or three quasi-random arrangements was 0 to 8% in e33, 1 to 12% in d33f and 0 to 5% in ε33."], "phases": {"wurtzite": {"static_permittivity_33": {"r²SCAN+rVV10": 9.83, "r²SCAN": 9.97, "PBEsol": 11.12, "LDA": 10.38, "HSE06": 9.43}, "static_permittivity_11": {"r²SCAN+rVV10": 8.95, "r²SCAN": 9.03, "PBEsol": 10.17, "LDA": 9.54, "HSE06": 8.39}, "optical_permittivity_33": {"r²SCAN+rVV10": 4.35, "r²SCAN": 4.3, "PBEsol": 5.17, "LDA": 4.98, "HSE06": 3.71}, "optical_permittivity_11": {"r²SCAN+rVV10": 4.28, "r²SCAN": 4.23, "PBEsol": 5.08, "LDA": 4.9, "HSE06": 3.65}, "e33_C_per_m2": {"r²SCAN+rVV10": 1.3, "r²SCAN": 1.23, "PBEsol": 1.21, "LDA": 1.28, "HSE06": 1.14}, "e31_C_per_m2": {"r²SCAN+rVV10": -0.67, "r²SCAN": -0.63, "PBEsol": -0.64, "LDA": -0.69, "HSE06": -0.56}, "e15_C_per_m2": {"r²SCAN+rVV10": -0.52, "r²SCAN": -0.49, "PBEsol": -0.48, "LDA": -0.52, "HSE06": -0.42}, "d33_pm_per_V": {"r²SCAN+rVV10": 13.0, "r²SCAN": 11.9, "PBEsol": 12.0, "LDA": 11.9, "HSE06": 10.2}, "d31_pm_per_V": {"r²SCAN+rVV10": -6.5, "r²SCAN": -6.0, "PBEsol": -6.1, "LDA": -6.1, "HSE06": -5.0}, "d15_pm_per_V": {"r²SCAN+rVV10": -14.7, "r²SCAN": -13.1, "PBEsol": -13.7, "LDA": -14.2, "HSE06": -10.0}, "d33f_pm_per_V": {"r²SCAN+rVV10": 6.24, "r²SCAN": 5.95, "PBEsol": 5.97, "LDA": 5.73, "HSE06": 5.54}, "e31f_C_per_m2": {"r²SCAN+rVV10": -1.35, "r²SCAN": -1.25, "PBEsol": -1.23, "LDA": -1.33, "HSE06": -1.09}, "thickness_coupling_kt2_percent": {"r²SCAN+rVV10": 8.5, "r²SCAN": 7.7, "PBEsol": 6.8, "LDA": 7.4, "HSE06": 7.0}, "C33_GPa": {"r²SCAN+rVV10": 209, "r²SCAN": 207, "PBEsol": 203, "LDA": 223, "HSE06": 206}, "C11_GPa": {"r²SCAN+rVV10": 196, "r²SCAN": 196, "PBEsol": 189, "LDA": 205, "HSE06": 199}, "C12_GPa": {"r²SCAN+rVV10": 122, "r²SCAN": 117, "PBEsol": 113, "LDA": 126, "HSE06": 111}, "C13_GPa": {"r²SCAN+rVV10": 108, "r²SCAN": 104, "PBEsol": 100, "LDA": 113, "HSE06": 96}, "C44_GPa": {"r²SCAN+rVV10": 35, "r²SCAN": 37, "PBEsol": 35, "LDA": 37, "HSE06": 42}, "sound_speed_along_c_km_per_s": {"r²SCAN+rVV10": 6.36, "r²SCAN": 6.34, "PBEsol": 6.23, "LDA": 6.43, "HSE06": 6.33}, "gap_eV": {"r²SCAN+rVV10": 1.16, "r²SCAN": 1.2, "PBEsol": 0.67, "LDA": 0.77, "HSE06": 2.42}, "lattice_constants_A": {"r²SCAN+rVV10": [3.223, 5.183], "r²SCAN": [3.234, 5.2], "PBEsol": [3.228, 5.201], "LDA": [3.186, 5.141], "HSE06": [3.249, 5.21]}, "what_explains_them_in_r²SCAN+rVV10": {"c_over_a": 1.608, "mean_u": 0.3799, "least_and_most_buckling_of_a_column_A": [0.5, 0.78], "volume_per_cation_site_A3": 23.32, "density_g_per_cm3": 5.643, "by_element": {"Zn": {"coordination": 3.9, "bond_A": 1.964, "bader_charge_e": 1.29, "born_charge_11_33_e": [2.08, 2.13], "shift_against_O_pm_per_MV_per_cm": 0.35, "shift_against_O_pm_per_percent_of_strain": 1.38}, "Si": {"coordination": 4.0, "bond_A": 1.653, "bader_charge_e": 3.3, "born_charge_11_33_e": [3.17, 3.44], "shift_against_O_pm_per_MV_per_cm": 0.17, "shift_against_O_pm_per_percent_of_strain": 0.2}, "O": {"coordination": 3.8, "bond_A": 1.943, "bader_charge_e": -1.31, "born_charge_11_33_e": [-2.06, -2.11]}}, "vacancies'_and_guest_anions'_sites": [{"what": "cation vacancy", "bonded_sites": ["O", "O", "O", "O"], "nearest_dopant_A": 3.2}], "effective_polar_frequency_11_33_per_cm": [391, 370], "ions'_part_of_the_permittivity_33": {"linear": 5.48, "between fields of ±1 MV/cm": 5.48}, "with_the_ions_clamped": {"e33_C_per_m2": -0.66, "C33_GPa": 313}, "ions'_part_of_e33_C_per_m2": {"linear": 1.96, "between strains of ±0.5%": 1.96}}, "second_code": {"method": "VASP 6.6.1, in r²SCAN+rVV10 at 600 eV on a shifted 2×2×2 k-mesh, from its own forces, stresses and Berry phases at our DFT code's structure, with the ions free only along our DFT code's patterns of shifts", "ions'_part_of_the_permittivity_33": {"our DFT code": 5.48, "VASP": 5.44}, "e33_C_per_m2": {"our DFT code": 1.3, "VASP": 1.35}, "C33_GPa": {"our DFT code": 209, "VASP": 205}}}}, "changes": {"from": "ZnO, stress-free", "the wurtzite phase's static permittivity along c": {"r²SCAN+rVV10": 0.31, "r²SCAN": 0.32, "PBEsol": 0.26, "LDA": 0.27, "HSE06": 0.39, "methods_agree_on_the_sign": "yes"}, "the wurtzite phase's e33, in C/m²": {"r²SCAN+rVV10": -0.03, "r²SCAN": -0.03, "PBEsol": -0.04, "LDA": -0.04, "HSE06": -0.02, "methods_agree_on_the_sign": "yes"}, "the wurtzite phase's d33 with its plane clamped, in pm/V": {"r²SCAN+rVV10": 0.29, "r²SCAN": 0.24, "PBEsol": 0.22, "LDA": 0.22, "HSE06": 0.24, "methods_agree_on_the_sign": "yes"}, "the wurtzite phase's thickness coupling kt², in %": {"r²SCAN+rVV10": -0.1, "r²SCAN": -0.1, "PBEsol": -0.1, "LDA": -0.1, "HSE06": -0.1, "methods_agree_on_the_sign": "too close to tell"}, "the wurtzite phase's C33, in GPa": {"r²SCAN+rVV10": -14, "r²SCAN": -14, "PBEsol": -14, "LDA": -16, "HSE06": -13, "methods_agree_on_the_sign": "yes"}}, "r²SCAN+rVV10_structure_of_the_wurtzite_phase": {"cell_A": [[9.67, 0.0, 0.0], [0.0, 11.166, 0.0], [0.0, 0.0, 10.366]], "fractional_positions": {"Zn": "0.9994 0.0001 0.9985; 0.1680 0.2490 0.0023; 0.9982 0.1674 0.2487; 0.1675 0.4177 0.2505; 0.9863 0.0060 0.5027; 0.1655 0.2487 0.5023; 0.9984 0.1685 0.7516; 0.1677 0.4155 0.7523; 0.0006 0.5002 0.0011; 0.1663 0.7514 0.0031; 0.9973 0.6676 0.2517; 0.1639 0.9190 0.2512; 0.0029 0.4976 0.5005; 0.1662 0.7501 0.4997; 0.0012 0.6661 0.7501; 0.1631 0.9156 0.7496; 0.3344 0.9986 0.0023; 0.5010 0.2492 0.9999; 0.3348 0.1646 0.2481; 0.5002 0.4147 0.2516; 0.5097 0.2450 0.5013; 0.3353 0.1673 0.7503; 0.5005 0.4165 0.7503; 0.3341 0.5003 0.0014; 0.5004 0.7520 0.0024; 0.3341 0.6678 0.2507; 0.5035 0.9207 0.2543; 0.3341 0.5015 0.5020; 0.5002 0.7530 0.5002; 0.3331 0.6666 0.7531; 0.5080 0.9157 0.7445; 0.6670 0.9999 0.9910; 0.8327 0.2513 0.9980; 0.6690 0.1632 0.2511; 0.8332 0.4160 0.2510; 0.8296 0.2484 0.4981; 0.6692 0.1651 0.7445; 0.8333 0.4187 0.7490; 0.6664 0.5002 0.0008; 0.8335 0.7497 0.9974; 0.6672 0.6670 0.2496; 0.8305 0.9171 0.2495; 0.6650 0.4988 0.4981; 0.8330 0.7493 0.5004; 0.6661 0.6668 0.7496; 0.8308 0.9173 0.7441", "Si": "0.3313 0.9972 0.4997", "O": "0.0016 0.0013 0.1883; 0.1696 0.2493 0.1936; 0.0023 0.1688 0.4389; 0.1712 0.4123 0.4410; 0.0023 0.0022 0.6906; 0.1690 0.2481 0.6904; 0.0015 0.1678 0.9409; 0.1678 0.4154 0.9422; 0.0009 0.5002 0.1912; 0.1661 0.7529 0.1944; 0.0047 0.6638 0.4413; 0.1861 0.9313 0.4512; 0.0029 0.4993 0.6907; 0.1681 0.7514 0.6889; 0.0026 0.6667 0.9402; 0.1686 0.9175 0.9371; 0.3325 0.9989 0.1915; 0.4979 0.2483 0.1904; 0.3323 0.1389 0.4492; 0.4961 0.4132 0.4418; 0.3318 0.9992 0.6607; 0.4983 0.2498 0.6894; 0.3334 0.1640 0.9378; 0.4996 0.4162 0.9404; 0.3344 0.5011 0.1915; 0.5001 0.7537 0.1934; 0.3328 0.6679 0.4409; 0.4605 0.9210 0.4437; 0.3330 0.5005 0.6921; 0.4979 0.7496 0.6892; 0.3329 0.6677 0.9431; 0.4961 0.9162 0.9356; 0.6653 0.9985 0.1835; 0.8342 0.2510 0.1872; 0.6683 0.1746 0.4330; 0.8348 0.4192 0.4406; 0.6673 0.0010 0.7025; 0.8354 0.2528 0.6891; 0.6668 0.1690 0.9386; 0.8337 0.4189 0.9393; 0.6656 0.4995 0.1912; 0.8326 0.7482 0.1865; 0.6633 0.6678 0.4404; 0.8602 0.9023 0.4289; 0.6656 0.5003 0.6887; 0.8344 0.7477 0.6908; 0.6646 0.6668 0.9399; 0.8359 0.9156 0.9381"}}, "run_times": ["one phase's search with PET-MAD, and its r²SCAN+rVV10 relaxations in our DFT code, 2 runs (95 atoms): 290 to 660 s each on 8 vCPUs (Intel Xeon).", "r²SCAN+rVV10 relaxations and responses to fields and strains, for 1 phase, in our DFT code (95 atoms): 7,499 s on 16 vCPUs (Intel Xeon).", "the phases relaxed again in r²SCAN, in our DFT code, with steps from PET-MAD (95 atoms): 51 s on 8 vCPUs (Intel Xeon).", "r²SCAN relaxations and responses to fields and strains, for 1 phase, in our DFT code (95 atoms): 10,754 s on 16 vCPUs (Intel Xeon).", "the phases relaxed again in PBEsol, in our DFT code, with steps from PET-MAD (95 atoms): 40 s on 8 vCPUs (Intel Xeon).", "PBEsol relaxations and responses to fields and strains, for 1 phase, in our DFT code (95 atoms): 3,361 s on 16 vCPUs (Intel Xeon).", "the phases relaxed again in LDA, in our DFT code, with steps from PET-MAD (95 atoms): 114 s on 8 vCPUs (Intel Xeon).", "LDA relaxations and responses to fields and strains, for 1 phase, in our DFT code (95 atoms): 3,246 s on 16 vCPUs (Intel Xeon).", "HSE06 relaxations and responses to fields and strains, for 1 phase, in our DFT code (95 atoms): 14,768 s on 16 vCPUs (Intel Xeon)."]}